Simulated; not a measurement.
{"formula": "Ta6C5", "space_group": "C2/m", "property": "Bader charges", "method": {"name": "r²SCAN, with Bader's analysis of the density", "program": "our DFT code", "known_error": "In our tests on over 100 crystals, our DFT code's and VASP's mean charges of an element differed by 0.01 e in the median, and by about 0.3 e at most, in perchlorates, where our DFT code's match a calculation with all the electrons."}, "notes": ["Sites are numbered by element in the order of the structure's list, and are given only where an element's atoms differ by 0.05 e or more.", "A Bader charge is not an oxidation state: in a salt it's usually smaller, and in an alloy it also counts how the atoms share the space.", "Our own script averages the atoms' charges, and gives any maximum of the density on a bond between two like atoms of a non-metal or metalloid to those atoms.", "Electrons between the atoms, as in an electride, count as an atom's unless the density has a maximum there.", "The values leave out spin–orbit coupling."], "structure": {"cell": {"a": 5.447, "b": 9.44, "c": 5.439, "beta": 109.72}, "sites": [["Ta", "4i", 0.2392, 0, 0.7607], ["Ta", "8j", 0.2439, 0.174, 0.2481], ["C", "2a", 0, 0, 0], ["C", "4g", 0, 0.3328, 0], ["C", "4h", 0, 0.1642, 0.5]], "relaxed_in": "r²SCAN", "starting_structure": "a calculated one, made by putting other elements into a structure from the Materials Project or the Crystallography Open Database and relaxing it with the learned potential PET-OMat"}, "values": {"mean_charges_e": {"Ta": 1.69, "C": -2.02}, "charges_of_unlike_sites_e": {"Ta1": 1.74, "Ta2": 1.66, "C1": -2.0, "C2": -2.0, "C3": -2.07}, "mean_basin_volumes_Å3": {"Ta": 12.4, "C": 11.4}}, "ground_state": {"method": "r²SCAN", "program": "our DFT code", "energy_above_hull_meV_per_atom": 0, "magnetic_order": "none"}, "run_times": {"this_property": ["Our DFT code, r²SCAN single point with Bader charges (11 atoms, 9×9×9 k-mesh): 11 s on 16 vCPUs (AMD EPYC)."]}}